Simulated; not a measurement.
{"formula": "CrSe2", "space_group": "P6_3/mmc", "property": "band gap and magnetic moments under pressure", "method": {"name": "r²SCAN+rVV10, from cells of slightly less and more volume with the shape and atoms relaxed, at 0 K", "program": "dft", "known_error": "In our tests of r²SCAN on nine mostly stiff crystals without moments, the gap's dE/d ln V was on average 1.0 eV from the measured one and its dE/dP 7 meV per GPa, though a soft crystal's error per GPa can be many times that, and those tests say nothing of a magnet's slopes."}, "notes": ["Its molecules, chains or layers are only weakly bound to one another, so the modulus, and any slope per GPa, is rough.", "The remaining notes are on the crystal's structure and ground state.", "Without a U, the gap in r²SCAN+rVV10 of a compound with moments on an open d shell can be several times too narrow.", "r²SCAN+rVV10 can choose the wrong magnetic order, or give one to a crystal that really has none."], "caution": "Some of these results are doubtful; see the notes after them.", "values": {"gap_slope_with_pressure_meV_per_GPa": -93.6, "gap_slope_with_log_volume_eV": 2.93, "least_direct_gap_slope_with_log_volume_eV": -0.28, "log_moment_slope_with_log_volume": 0.55, "hydrostatic_bulk_modulus_GPa": 31.3}, "structure": {"cell": {"a": 3.3, "c": 12.868}, "sites": [["Cr", "2c", "1/3", "2/3", 0.25], ["Se", "4f", "1/3", "2/3", 0.628]], "relaxed_in": "r²SCAN+rVV10", "starting_structure": "a guess, made by putting other elements into another crystal's structure, and relaxing or resizing it with learned potentials"}, "ground_state": {"method": "r²SCAN+rVV10", "program": "dft", "energy_above_hull_meV_per_atom": 150, "band_gap_eV": 0.36, "magnetic_order": "antiferromagnetic", "kind_of_order_is_decided_in_this_method": false}, "notes_on_the_results": {"notes": ["With 1% less and more volume (steps of 0.01 in ln V), and the shape and atoms relaxed, in the same magnetic order, the pressure changes by +0.33 and −0.30 GPa, which is a bulk modulus of 31.3 GPa. Each 1% of volume changes a by 0.14% and c by 0.71%.", "The r²SCAN+rVV10 gap changes by −30 meV when squeezed and by +28 meV when stretched, so dE/d ln V is 2.93 eV and dE/dP is −93.6 meV per GPa.", "The least direct gap changes by +3 meV when squeezed and by −3 meV when stretched, so its dE/d ln V is −0.28 eV and its dE/dP is 9.1 meV per GPa.", "The integral of the spin density's size, which is 0.94 μB per atom, changes by −0.56% when squeezed and by +0.54% when stretched, so d ln m/d ln V is 0.55.", "A slope of under 1 eV in the volume is within the method's error, so even its sign is unsure.", "The remaining notes are on the crystal's structure and ground state.", "Another structure of this formula, one from the Materials Project in space group P-3m1, lies 107 meV per atom below the crystal.", "The magnetic order is undecided, since the states that were compared may fill their orbitals differently.", "In its magnetic order, a distortion strains the crystal by up to 0.8% and shifts atoms by up to 0.05 Å, which is averaged out in the structure that is given."]}, "run_times": {"this_property": ["r²SCAN+rVV10 relaxation in a fixed cell, 6 runs (24 atoms, 80 k-points, spin-polarised): from 25 s (1 step) to 51 s (4 steps) on 16 vCPUs (AMD EPYC), summing to 3.5 min.", "r²SCAN+rVV10 single point with band energies, 3 runs (24 atoms, 80 k-points, bands at 33 k-points, spin-polarised): 37 to 38 s each on 16 vCPUs (AMD EPYC), summing to 1.9 min.", "Together these used 87 vCPU-minutes."]}}